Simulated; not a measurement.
{"formula": "CuZn2InS4", "space_group": "I-42m", "property": "point defect", "of": {"defect": "In on Zn's site"}, "method": {"name": "r²SCAN supercell at one k-point, searched from several starting structures in PBEsol, corrected for its size, and set against HSE06's band edges", "program": "VASP 6.6.1, with our DFT code for the band edges and the permittivity, and pydefect 0.10.1 for the correction"}, "notes": ["Charges from +1 to −3 were calculated, in a supercell of 48 atoms whose images lie 10.2 Å apart. There, at one mean-value k-point, away from Γ, VASP relaxed 18 defect structures with PBEsol, and then, with r²SCAN, the best at each charge that the defect held. A relaxation stops, often at its first step in the second functional, once it is predicted to gain under 4 meV more in the first or 8 meV in the second, and that gain is counted. One that runs out of steps may have up to 50 meV left. The size correction (after Kumagai and Oba) uses a static permittivity of 9.5 to 9.8 by axis.", "Only the nearest neighbours are listed, so longer bonds may be left out.", "The remaining notes are on the crystal's structure and ground state.", "r²SCAN puts Cu's and Ag's filled d levels too high, so such a compound's gap is typically 0.6 to 1.1 eV too narrow, and can close."], "caution": "Some of these results are doubtful; see the notes after them.", "structure": {"cell": {"a": 5.454, "c": 10.958}, "sites": [["Cu", "2a", 0, 0, 0], ["Zn", "4d", 0, 0.5, 0.25], ["In", "2b", 0, 0, 0.5], ["S", "8i", 0.2362, 0.2362, 0.1286]], "relaxed_in": "r²SCAN", "starting_structure": "a calculated one from the Materials Project"}, "values": {"host_band_gap_eV": 2.04, "stable_charges": [1, 0], "transition_levels": [{"charges": "+1/0", "above_valence_band_eV": 2.02, "below_conduction_band_eV": 0.03, "kind": "shallow donor"}], "formation_energy_with_fermi_level_at_valence_band_top_eV": {"+1": -0.91, "0": 1.1, "-1": 3.36}, "formation_energy_with_fermi_level_in_mid_gap_eV": 0.11, "growth_for_these_energies": {"favours_the_defect": "most", "chemical_potentials_from_elements_at_0_K_eV": {"In": -0.33, "Zn": -0.89}, "in_equilibrium_with": ["solid ZnS from the Materials Project", "solid InS from the Materials Project"]}, "opposite_growth": {"chemical_potentials_from_elements_at_0_K_eV": {"In": -1.27, "Zn": -1.32}, "in_equilibrium_with": ["solid ZnS from the Materials Project", "solid CuInS₂ from the Materials Project", "solid Cu₂InS₃ from Alexandria"], "adds_to_formation_energy_eV": 0.51}}, "ground_state": {"method": "r²SCAN", "program": "our DFT code", "energy_above_hull_meV_per_atom": 5, "magnetic_order": "none"}, "notes_on_the_results": {"notes": ["Aligned by the mean electrostatic potential, HSE06's valence-band top lies 0.67 eV below r²SCAN's, and its conduction-band bottom 0.16 eV above r²SCAN's, whose gap is 1.21 eV with the supercell's settings. Unless it is said below, a deep level stays put while those edges move, so its depth changes by that edge's shift.", "The level (+1/0) is shallow: no deeper state of its electron was found by a search that began in PBEsol, and a hydrogen-like model with a calculated band mass of 0.18 free-electron masses binds it by roughly 0.027 eV. No negative state was found to be stable in the gap (though the crossing (+1/−1) lies only 0.09 eV inside the conduction band).", "At a charge of +1, it has 4 S at 2.48 Å, where Zn had 4 S at 2.34 Å.", "At a charge of −1 it or the atoms near it can rearrange, but the best such structure that was found misses being stable by 0.21 eV where it comes nearest: it has 4 S at 2.61 to 3.12 Å and 1 In at 2.95 Å, where Zn had 4 S at 2.34 Å, and lies 0.6 Å off the site, and one S atom has moved 1.3 Å away from the defect's site.", "These energies put the crystal 5 meV per atom above its competing phases of other formulas, which is within the functional's error, so it is taken as level with them, which narrows the chemical potentials' range or fixes them.", "With the Fermi level at the valence-band top, the formation energy is 6.08 eV at a charge of −2 and 9.07 eV at −3. By these runs those charges are never stable, and in a larger cell the defect may not keep them.", "With the Fermi level less than 0.91 eV above the valence-band top its energy is below zero, so it would form until it had pushed the Fermi level back."], "on_the_method": {"known_error": "This sort of defect wasn't checked systematically, but donors' levels deeper than 0.1 eV were 0.4 eV from measured ones on average, and anion vacancies' 0.6 eV; formation energies were 0.5 eV off for Schottky and Frenkel pairs, nearly all in halides, and a like calculation of neutral oxygen vacancies was 0.8 eV off."}}, "run_times": {"this_property": ["Our DFT code, r²SCAN single point (8 atoms, 75 k-points): 5 s on 4 vCPUs (Intel Xeon 6975P-C).", "Our DFT code, HSE06 single point (8 atoms, 5×5×5 k-mesh): 33 s on 16 vCPUs (AMD EPYC).", "Our DFT code, r²SCAN single point with band energies (8 atoms, 147 k-points, bands at 4 k-points): 5 s on 4 vCPUs (Intel Xeon 6975P-C).", "Our DFT code, r²SCAN DFPT Γ-point phonons, permittivity and Born charges with their ground state (8 atoms, 147 k-points, further k-points of its own for the field's response): 79 s on 4 vCPUs (Intel Xeon 6975P-C).", "pydefect, finite-size charge corrections, 26 runs: 2 to 3 s each on 4 vCPUs, summing to 53 s.", "Its runs, timed or not, include those on the perfect crystal, and any on an element, but not those behind its hull of competing phases."]}}